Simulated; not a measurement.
{"formula": "Rb3PuCl7", "space_group": "Cm", "property": "band gap", "method": {"name": "HSE06, without phonons or spin–orbit coupling", "program": "dft", "known_error": "We have no test on such magnets, and in our tests on four magnetic dioxides of actinides HSE06 missed the measured gap by 0.3 eV on average."}, "notes": ["Spin–orbit coupling, which is left out, splits a partly filled f shell, and may change this gap markedly.", "Coordinates of k are in the reciprocal axes of the conventional cell.", "The remaining notes are on the crystal's structure and ground state.", "A partly filled 5f shell has several states in r²SCAN, and a calculation can end in one that is up to 0.1 eV per atom above the lowest, with another gap and another ranking of the magnetic orders.", "r²SCAN puts the filled 5f levels of plutonium too high and the empty ones too low, so the real gap may be much wider than r²SCAN's, as it was by 1.5 to 2 eV in our tests of three dioxides.", "r²SCAN+rVV10 can choose the wrong magnetic order, or give one to a crystal that really has none."], "caution": "The crystal's structure or ground state is in some doubt; see the notes after the results.", "values": {"band_gap_eV": 1.97, "gap_type": "direct", "valence_top_at": "zone-boundary point k = (0, 1, 0)", "conduction_bottom_at": "zone-boundary point k = (0, 1, 0)", "least_direct_gap_eV": 1.97, "band_gap_with_spin_orbit_eV": null}, "structure": {"cell": {"a": 10.941, "b": 9.919, "c": 8.461, "beta": 127.79}, "sites": [["Rb", "2a", 0, 0, 0], ["Rb", "4b", 0.0129, 0.2781, 0.5934], ["Pu", "2a", 0.5575, 0, 0.1433], ["Cl", "2a", 0.3708, 0, 0.2424], ["Cl", "2a", 0.7035, 0, 0.9851], ["Cl", "2a", 0.8474, 0, 0.5163], ["Cl", "4b", 0.1198, 0.2503, 0.3086], ["Cl", "4b", 0.3732, 0.1719, 0.8409]], "relaxed_in": "r²SCAN+rVV10", "starting_structure": "a calculated one from the Alexandria database"}, "ground_state": {"method": "r²SCAN+rVV10", "program": "dft", "energy_above_hull_meV_per_atom": 58, "band_gap_eV": 0.91, "band_gap_with_spin_orbit_eV": 1.04, "magnetic_order": "ferromagnetic", "kind_of_order_is_decided_in_this_method": false}, "notes_on_the_results": {"notes": ["Both edges belong to the majority spin.", "HSE06 with spin–orbit coupling isn't set up here for magnets. The change that the coupling makes in r²SCAN+rVV10 would leave a gap of 2.10 eV, but what it does to this partly filled shell there needn't hold in HSE06.", "The remaining notes are on the crystal's structure and ground state.", "The ground state's moments on plutonium are the spins alone, without the orbital moments that spin–orbit coupling brings. The real moments on plutonium, and their order, may be quite different, or they may vanish.", "The magnetic order is undecided, since the lowest states are too close to rank with confidence."]}, "run_times": {"this_property": ["HSE06 single point with band energies, 2 runs (11 atoms, 3×3×3 k-mesh, bands at 7 k-points, spin-polarised): 5.3 to 5.8 min each on 16 vCPUs (AMD EPYC).", "PBEsol+U single point, 2 runs (11 atoms, 2×2×2 k-mesh, spin-polarised): 8 to 17 s each on 4 vCPUs (AMD EPYC).", "PBEsol+U search for the lowest filling of the orbitals (11 atoms, 2×2×2 k-mesh, spin-polarised, light settings): 27 s on 4 vCPUs (AMD EPYC).", "Together these used 3.0 vCPU-hours."]}}